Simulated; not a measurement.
{"subject": "A step of wet etching: the Nb–N bond of NbO(OH)₂–NHNbO(OH)₂, attacked in water by HF with H₃O⁺, with 3 further water molecules", "context": "The cluster is a free molecule that stands for one site of the oxidised surface of a nitride of Nb, with no lattice to hold it. A metal starts with at most four neighbours here, fewer than it has in many solids, and so may react far more easily than its film. Its levels include its uptake of water, which is taken to be fast, so they aren't like for like with a nonmetal's. It can take up only the case's own few waters, which it shares with any second metal, so it may still have too few. The etchant is met in acidified HF. Clusters and etchants are crossed systematically, so this needn't be a workable etch, and one step's rate isn't a film's etch rate.", "cluster_smiles": "[O]=[Nb]([OH])([OH])[NH:2][Nb:1](=[O])([OH])[OH]", "etchant_smiles": "[FH:3].[OH3+]", "numbered_atoms": "1 is the centre, 2 leaves it, and 3 or an atom like it attacks. Protons on N, O, S and halogens are free to move, so the names are of the starting forms.", "total_charge": 1, "method": {"search": "A learned potential (OrbMol-v2), with a correction for the solvent that we fitted to DFT, searched at random for the complexes, intermediates and saddles, with protons passing directly or by way of the other molecules. It kept only paths on which the named etchant breaks the named bond, though a water may bind the centre too, and which leave the cluster's other bonds whole. So an attack by another of the molecules, on another bond or on a capping group may be faster. It also left out structures with a further bridge to a metal, which can be much lower. Most of that search ran on a quicker network that we taught to copy the potential, which then refined the lowest. A second search tried more of the waters on each metal, and other ways of sharing them and their protons, at the minima and saddles of the likelier paths, and a third did so again at those that then seemed to decide the barrier. DFT converged those that seemed clearly lower, and ωB97M-V chose among them. B3LYP-D4 binds each of a metal's ligands about 10 kJ/mol more weakly than ωB97M-V. That, and its liking for H₃O⁺, were then allowed for in choosing those forms, the paths and the side wells. All structures are closed shells, so no path by way of radicals, or of the solid's own electrons and holes, was searched.", "structures_and_vibrations": "B3LYP-D4 in PySCF, in a C-PCM continuum of water with SMD's radii (but at least 2 Å for metals), then converged the lowest candidates, followed each saddle downhill to both its ends by relaxations in short steps, and gave the vibrations, by differences of its forces. Its basis is def2-SVP on H to F, and def2-TZVP on heavier atoms without the main groups' f functions, with diffuse functions on N, chalcogens and halogens. Every structure, vibration and energy here is from DFT or beyond. ", "energies": "Final energies are single points by PySCF, in the def2-TZVPD basis with density fitting, in SMD's continuum of water at 25 °C, with SMD18's radii for Br and I and at least 2 Å for each metal. Elements past Kr have def2's scalar-relativistic core potentials, and there is no other relativity, no spin–orbit coupling and no counterpoise correction. The second continuum is C-PCM, with 1.2 times the van der Waals radii (1.32 Å for H, and at least 2.4 Å for metals) and no surface tensions. The values in a vacuum are on the same structures. There most ions with two or more negative charges don't bind their last electrons, which only the basis holds in. CCSD(T) is a composite estimate of its basis limit in a vacuum, with ωB97M-V's solvation energy added: Hartree–Fock in quadruple zeta, MP2's correlation extrapolated from triple and quadruple zeta (both by PySCF), and Psi4's DLPNO-CCSD(T) less its local MP2 in triple zeta, with its normal cut-offs, but for a tight one on pairs and looser ones on triples. The bases are jun-cc-pV(n+d)Z for H, B to F and Al to Cl, cc-pwCVnZ for the d block, and aug-cc-pwCVnZ less its highest diffuse shell for the heavier p block, with core potentials from Cu on. The d block's outer cores and the heavier p block's d shells are correlated, and other cores are frozen. On 14 small reactions of ours, the local approximation was 0.014 eV (0.6% of their mean size) from canonical CCSD(T) on average, and at most 0.04 eV (3%), and bound every complex a little too weakly.", "charges_and_bond_orders": "Charges, Wiberg's bond orders (both in intrinsic atomic orbitals) and frontier levels are ωB97M-V's in SMD. Atoms are numbered by their lines in that point's own structure, and angles are in degrees.", "free_energies": "A free energy adds to each method's energy the zero-point and thermal terms of a rigid rotor and harmonic oscillator, with Grimme's free-rotor entropy for soft modes, at 1 mol/L. Each state is the lowest arrangement that was found for it, with no symmetry number or entropy of conformers, so values are for one bond. Changes of conformer and of hydrogen bonds, the moves of protons away from an intermediate's centre or within the reactants' and products' complexes, and a metal's uptake of water are all taken to be fast.", "barriers_and_rates": "The barrier is the largest rise in free energy along the path, from the separate reactants, their complex, or any intermediate that is reached before that rise's top. B3LYP-D4, with estimated thermal terms, judges which minima off the path are so reached. But where such a minimum seemed deep enough to raise the barrier, and its way in lay within about 30 kJ/mol of that top, ωB97M-V at 25 °C settles it for all methods. Every method's barrier is along the path that is lowest by ωB97M-V, which needn't be its own lowest. Rates are Eyring's, with no tunnelling or recrossing. The continuum is that of pure water at 25 °C at every temperature, which is a rough stand-in for a hot or concentrated bath, and its own entropy is counted in the energy. Bringing molecules together costs a gas's entropy here, so a barrier from the separate reactants probably grows too fast with temperature, by roughly 15 kJ/mol in 100 K, and these rates give no reliable activation energy."}, "known_errors": "These calculations missed their check against measurements, in every method. On 31 measured rates of molecules in water, ωB97M-V's barriers are 13 kJ/mol (17%) off on average, which is over a hundredfold in rate. It orders 49 of 53 clearly different pairs of molecules' rates rightly, but its differences are about as far off as the measured ones are large. Against 19 etch rates of Si, Ge and their compounds, each taken as one site's barrier, it's 27 kJ/mol (30%) off, and orders only 16 of 21 clear pairs rightly, so it doesn't predict selectivities. Its 22 activation energies are 30 kJ/mol (51%) too low on average. No molecule tested an oxidation, fluoride's attack on Si, or any bond of Si or Ge but Si–O, and nothing tested HfO₂, ZrO₂, a low-k film or any III–V compound but AlN. For metals, ωB97M-V's barriers are 15 kJ/mol (29%) too low on average for eight exchanges on dissolved Al and Ga. Against nine etch rates of metals' oxides they are 44 (54%) too low, and order only 8 of 14 clear pairs rightly. In our own tests, three new searches in place of the one, with an earlier and less thorough way of following them up, moved 102 barriers by 4 kJ/mol (6%) on average, 13 of them by over 10, and by at most 26. Converging and vibrating the structures again in a triple-zeta basis on every atom moved 21 smaller cases' barriers by 1.2 kJ/mol (1.4%) on average, and by at most 4. The forces leave out the grid's response. Adding it, on a finer grid, moved 34 structures' free energies by 0.3 kJ/mol on average (0.4% of a typical barrier), and by at most 3.", "separate_reactants": {"about": "The zero of every level is the cluster alone at 1 mol/L, and the etchant together with its waters at 1 mol/L, each in the continuum. That leaves out the coming together of HF and H₃O⁺ from a dilute bath, whose free energy is +21 kJ/mol by ωB97M-V at 1 mol/L, from three waters round each. Its metal has taken up no more water there, so the other levels include any that it then binds.", "cluster": {"centre": "Nb6", "centre's_charge": 1.85, "centre's_neighbours": [{"atoms": "Nb6–N5", "group": "NH(Nb), which leaves", "length_ang": 2.009, "bond_order": 0.88, "charge": -1.02, "hydrogen_bonds_accepted": 0}, {"atoms": "Nb6–O7", "group": "OH", "length_ang": 1.924, "bond_order": 0.88, "charge": -0.82, "hydrogen_bonds_accepted": 0, "angle_from_the_leaving_atom": 110}, {"atoms": "Nb6–O8", "group": "O", "length_ang": 1.729, "bond_order": 1.83, "charge": -0.71, "hydrogen_bonds_accepted": 0, "angle_from_the_leaving_atom": 107}, {"atoms": "Nb6–O9", "group": "OH", "length_ang": 1.924, "bond_order": 0.88, "charge": -0.82, "hydrogen_bonds_accepted": 0, "angle_from_the_leaving_atom": 109}], "highest_filled_eV": -10.074, "lowest_empty_eV": 0.548}, "etchant_with_its_waters": {"molecules": "HF + H₃O⁺ + 3 H₂O", "highest_filled_eV": -12.274, "imaginary_modes_counted_as_real_per_cm": ["30i"]}}, "mechanism": "binding first: the metal takes a new group, beside its waters or in place of one, and the bond breaks afterwards", "lowest_path_found": [{"point": "the reactants' complex", "molecules": "Nb₂H₁₄NO₁₀⁺ + HF", "free_energy_at_25_C_kJ_per_mol": {"ωB97M-V": -90.7, "PBE0-D3(BJ)": -57.9, "r²SCAN-D4": -75.6, "LC-ωPBE-D3(BJ)": -89.7, "ωB97M-V in C-PCM": -110.3}, "energy_without_thermal_terms_by_ωB97M-V_kJ_per_mol": -183.8, "centre": "Nb6", "centre's_charge": 1.84, "centre's_neighbours": [{"atoms": "Nb6–N5", "group": "NH₂(Nb), which leaves", "length_ang": 2.2, "bond_order": 0.5, "charge": -0.96, "hydrogen_bonds_accepted": 0}, {"atoms": "Nb6–O7", "group": "OH", "length_ang": 1.993, "bond_order": 0.7, "charge": -0.76, "hydrogen_bonds_accepted": 1, "angle_from_the_leaving_atom": 87}, {"atoms": "Nb6–O8", "group": "O", "length_ang": 1.736, "bond_order": 1.79, "charge": -0.64, "hydrogen_bonds_accepted": 1, "angle_from_the_leaving_atom": 102}, {"atoms": "Nb6–O9", "group": "OH₂", "length_ang": 2.2, "bond_order": 0.35, "charge": -0.7, "hydrogen_bonds_accepted": 0, "angle_from_the_leaving_atom": 77}, {"atoms": "Nb6–O12", "group": "OH₂", "length_ang": 2.416, "bond_order": 0.19, "charge": -0.74, "hydrogen_bonds_accepted": 0, "angle_from_the_leaving_atom": 76}, {"atoms": "Nb6–O13", "group": "OH", "length_ang": 1.918, "bond_order": 0.95, "charge": -0.76, "hydrogen_bonds_accepted": 0, "angle_from_the_leaving_atom": 151}]}, {"point": "saddle 1", "what": "Between the two ends of its descents, Nb6–F10 forms and H22 moves from F10 to O11.", "unstable_mode_per_cm": "102i", "that_mode_mostly_changes": ["Nb6–F10"], "free_energy_at_25_C_kJ_per_mol": {"ωB97M-V": -79.3, "PBE0-D3(BJ)": -50.2, "r²SCAN-D4": -66.7, "LC-ωPBE-D3(BJ)": -79.3, "ωB97M-V in C-PCM": -96.2}, "energy_without_thermal_terms_by_ωB97M-V_kJ_per_mol": -167.5, "centre": "Nb6", "centre's_charge": 1.84, "centre's_neighbours": [{"atoms": "Nb6–N5", "group": "NH₂(Nb), which leaves", "length_ang": 2.231, "bond_order": 0.45, "charge": -0.96, "hydrogen_bonds_accepted": 0}, {"atoms": "Nb6–O7", "group": "OH", "length_ang": 1.934, "bond_order": 0.9, "charge": -0.79, "hydrogen_bonds_accepted": 0, "angle_from_the_leaving_atom": 153}, {"atoms": "Nb6–O8", "group": "O", "length_ang": 1.715, "bond_order": 1.92, "charge": -0.63, "hydrogen_bonds_accepted": 0, "angle_from_the_leaving_atom": 100}, {"atoms": "Nb6–O9", "group": "OH", "length_ang": 1.949, "bond_order": 0.81, "charge": -0.79, "hydrogen_bonds_accepted": 1, "angle_from_the_leaving_atom": 85}, {"atoms": "Nb6–F10", "group": "FH", "length_ang": 2.967, "bond_order": 0.05, "charge": -0.56, "hydrogen_bonds_accepted": 0, "angle_from_the_leaving_atom": 92}, {"atoms": "Nb6–O13", "group": "OH₂", "length_ang": 2.169, "bond_order": 0.37, "charge": -0.71, "hydrogen_bonds_accepted": 0, "angle_from_the_leaving_atom": 77}], "other_changing_bonds": [{"atoms": "F10–H22", "length_ang": 1.01, "bond_order": 0.56}, {"atoms": "O11–H22", "length_ang": 1.41, "bond_order": 0.25}]}, {"point": "intermediate 1", "what": "an intermediate with the bond whole, and a new group other than water on the metal", "molecules": "Nb₂H₁₃NO₉F⁺ + H₂O", "free_energy_at_25_C_kJ_per_mol": {"ωB97M-V": -135.7, "PBE0-D3(BJ)": -101.8, "r²SCAN-D4": -121.4, "LC-ωPBE-D3(BJ)": -136.2, "ωB97M-V in C-PCM": -162.3}, "energy_without_thermal_terms_by_ωB97M-V_kJ_per_mol": -225.9, "centre": "Nb6", "centre's_charge": 1.88, "centre's_neighbours": [{"atoms": "Nb6–N5", "group": "NH₂(Nb), which leaves", "length_ang": 2.2, "bond_order": 0.5, "charge": -0.95, "hydrogen_bonds_accepted": 0}, {"atoms": "Nb6–O7", "group": "OH₂", "length_ang": 2.238, "bond_order": 0.31, "charge": -0.72, "hydrogen_bonds_accepted": 0, "angle_from_the_leaving_atom": 90}, {"atoms": "Nb6–O8", "group": "OH", "length_ang": 1.911, "bond_order": 0.97, "charge": -0.76, "hydrogen_bonds_accepted": 0, "angle_from_the_leaving_atom": 92}, {"atoms": "Nb6–O9", "group": "O", "length_ang": 1.736, "bond_order": 1.79, "charge": -0.65, "hydrogen_bonds_accepted": 1, "angle_from_the_leaving_atom": 94}, {"atoms": "Nb6–F10", "group": "F", "length_ang": 1.945, "bond_order": 0.65, "charge": -0.55, "hydrogen_bonds_accepted": 0, "angle_from_the_leaving_atom": 156}, {"atoms": "Nb6–O13", "group": "OH₂", "length_ang": 2.35, "bond_order": 0.23, "charge": -0.74, "hydrogen_bonds_accepted": 0, "angle_from_the_leaving_atom": 75}]}, {"point": "saddle 2", "what": "Between the two ends of its descents, Nb6–N5 breaks.", "unstable_mode_per_cm": "60i", "that_mode_mostly_changes": ["N5–Nb6"], "free_energy_at_25_C_kJ_per_mol": {"ωB97M-V": -106.5, "PBE0-D3(BJ)": -72.8, "r²SCAN-D4": -89.6, "LC-ωPBE-D3(BJ)": -101.7, "ωB97M-V in C-PCM": -132.5}, "energy_without_thermal_terms_by_ωB97M-V_kJ_per_mol": -188.1, "centre": "Nb6", "centre's_charge": 1.89, "centre's_neighbours": [{"atoms": "Nb6–N5", "group": "NH₂(Nb), which leaves", "length_ang": 3.244, "bond_order": 0.04, "charge": -0.87, "hydrogen_bonds_accepted": 0}, {"atoms": "Nb6–O7", "group": "O", "length_ang": 1.719, "bond_order": 1.88, "charge": -0.66, "hydrogen_bonds_accepted": 0, "angle_from_the_leaving_atom": 176}, {"atoms": "Nb6–O8", "group": "OH", "length_ang": 1.975, "bond_order": 0.73, "charge": -0.82, "hydrogen_bonds_accepted": 1, "angle_from_the_leaving_atom": 79}, {"atoms": "Nb6–O9", "group": "OH", "length_ang": 1.925, "bond_order": 0.89, "charge": -0.81, "hydrogen_bonds_accepted": 0, "angle_from_the_leaving_atom": 71}, {"atoms": "Nb6–F10", "group": "F", "length_ang": 1.955, "bond_order": 0.61, "charge": -0.58, "hydrogen_bonds_accepted": 0, "angle_from_the_leaving_atom": 73}, {"atoms": "Nb6–O13", "group": "OH₂", "length_ang": 2.229, "bond_order": 0.32, "charge": -0.72, "hydrogen_bonds_accepted": 0, "angle_from_the_leaving_atom": 83}], "other_imaginary_modes_counted_as_real_per_cm": ["2i"]}, {"point": "the products' complex", "molecules": "NbH₉NO₅⁺ + NbH₆O₅F", "free_energy_at_25_C_kJ_per_mol": {"ωB97M-V": -197.9, "PBE0-D3(BJ)": -160.2, "r²SCAN-D4": -184.1, "LC-ωPBE-D3(BJ)": -198.2, "ωB97M-V in C-PCM": -229.8}, "energy_without_thermal_terms_by_ωB97M-V_kJ_per_mol": -282.3, "centre": "Nb6", "centre's_charge": 1.87, "centre's_neighbours": [{"atoms": "Nb6–N5", "group": "NH₃(Nb), which leaves", "length_ang": 6.434, "bond_order": 0, "charge": -0.79, "hydrogen_bonds_accepted": 0}, {"atoms": "Nb6–O7", "group": "OH", "length_ang": 2.004, "bond_order": 0.67, "charge": -0.81, "hydrogen_bonds_accepted": 1}, {"atoms": "Nb6–O8", "group": "OH", "length_ang": 1.933, "bond_order": 0.87, "charge": -0.82, "hydrogen_bonds_accepted": 0}, {"atoms": "Nb6–O9", "group": "O", "length_ang": 1.729, "bond_order": 1.86, "charge": -0.68, "hydrogen_bonds_accepted": 0}, {"atoms": "Nb6–F10", "group": "F", "length_ang": 1.961, "bond_order": 0.61, "charge": -0.58, "hydrogen_bonds_accepted": 0}, {"atoms": "Nb6–O12", "group": "OH₂", "length_ang": 2.247, "bond_order": 0.3, "charge": -0.71, "hydrogen_bonds_accepted": 0}, {"atoms": "Nb6–O13", "group": "OH₂", "length_ang": 2.386, "bond_order": 0.2, "charge": -0.76, "hydrogen_bonds_accepted": 0}], "imaginary_modes_counted_as_real_per_cm": ["58i"]}], "barrier": {"at_25_C_kJ_per_mol": {"ωB97M-V": 29.1, "PBE0-D3(BJ)": 29.0, "r²SCAN-D4": 31.7, "LC-ωPBE-D3(BJ)": 34.4, "ωB97M-V in C-PCM": 29.8}, "range_over_the_methods_kJ_per_mol": 5.4, "that_range_as_percent_of_ωB97M-V's_barrier": 19, "by_ωB97M-V_it_runs": "from intermediate 1 to saddle 2", "its_parts_by_ωB97M-V_kJ_per_mol": {"energy_in_a_vacuum": 19.5, "the_continuum": 18.3, "zero_point_energy": -5.8, "thermal_enthalpy": 0.2, "minus_T_times_entropy": -3.0}, "the_same_rise_by_the_structures'_B3LYP-D4_kJ_per_mol": 22.2}, "rates": [{"celsius": 25, "barrier_by_ωB97M-V_kJ_per_mol": 29.1, "log10_of_the_rate_per_second_with_1_mol_per_L_of_etchant_with_its_parts_together": {"ωB97M-V": 7.7, "PBE0-D3(BJ)": 7.7, "r²SCAN-D4": 7.2, "LC-ωPBE-D3(BJ)": 6.8, "ωB97M-V in C-PCM": 7.6}}, {"celsius": 80, "barrier_by_ωB97M-V_kJ_per_mol": 28.8, "log10_of_the_rate_per_second_with_1_mol_per_L_of_etchant_with_its_parts_together": {"ωB97M-V": 8.6, "PBE0-D3(BJ)": 8.6, "r²SCAN-D4": 8.2, "LC-ωPBE-D3(BJ)": 7.8, "ωB97M-V in C-PCM": 8.5}}], "other_minima": [{"point": "intermediate 2", "what": "an intermediate with the bond whole, and a new group other than water on the metal", "molecules": "Nb₂H₁₃NO₉F⁺ + H₂O", "free_energy_at_25_C_kJ_per_mol": {"ωB97M-V": -96.4, "PBE0-D3(BJ)": -67.0, "r²SCAN-D4": -89.9, "LC-ωPBE-D3(BJ)": -96.4, "ωB97M-V in C-PCM": -120.0}, "energy_without_thermal_terms_by_ωB97M-V_kJ_per_mol": -176.7, "centre": "Nb6", "centre's_charge": 1.83, "centre's_neighbours": [{"atoms": "Nb6–N5", "group": "NH₂(Nb), which leaves", "length_ang": 2.251, "bond_order": 0.43, "charge": -0.96, "hydrogen_bonds_accepted": 0}, {"atoms": "Nb6–O7", "group": "OH", "length_ang": 1.939, "bond_order": 0.9, "charge": -0.79, "hydrogen_bonds_accepted": 0, "angle_from_the_leaving_atom": 158}, {"atoms": "Nb6–O8", "group": "O", "length_ang": 1.722, "bond_order": 1.9, "charge": -0.64, "hydrogen_bonds_accepted": 0, "angle_from_the_leaving_atom": 98}, {"atoms": "Nb6–F10", "group": "FH", "length_ang": 2.385, "bond_order": 0.16, "charge": -0.55, "hydrogen_bonds_accepted": 0, "angle_from_the_leaving_atom": 86}, {"atoms": "Nb6–O13", "group": "OH₂", "length_ang": 2.19, "bond_order": 0.36, "charge": -0.72, "hydrogen_bonds_accepted": 0, "angle_from_the_leaving_atom": 77}, {"atoms": "Nb6–O14", "group": "OH", "length_ang": 1.969, "bond_order": 0.77, "charge": -0.79, "hydrogen_bonds_accepted": 1, "angle_from_the_leaving_atom": 85}]}], "ways_into_side_wells": [{"from": "the reactants' complex", "to": "intermediate 2", "point": "saddle 3", "what": "Between the two ends of its descents, Nb6–F10 forms.", "unstable_mode_per_cm": "69i", "that_mode_mostly_changes": ["Nb6–F10"], "free_energy_at_25_C_kJ_per_mol": {"ωB97M-V": -78.4, "PBE0-D3(BJ)": -50.3, "r²SCAN-D4": -68.6, "LC-ωPBE-D3(BJ)": -77.9, "ωB97M-V in C-PCM": -102.3}, "energy_without_thermal_terms_by_ωB97M-V_kJ_per_mol": -157.9, "centre": "Nb6", "centre's_charge": 1.85, "centre's_neighbours": [{"atoms": "Nb6–N5", "group": "NH₂(Nb), which leaves", "length_ang": 2.192, "bond_order": 0.5, "charge": -0.94, "hydrogen_bonds_accepted": 0}, {"atoms": "Nb6–O7", "group": "OH", "length_ang": 1.978, "bond_order": 0.73, "charge": -0.81, "hydrogen_bonds_accepted": 1, "angle_from_the_leaving_atom": 86}, {"atoms": "Nb6–O8", "group": "O", "length_ang": 1.718, "bond_order": 1.9, "charge": -0.64, "hydrogen_bonds_accepted": 0, "angle_from_the_leaving_atom": 99}, {"atoms": "Nb6–O9", "group": "OH", "length_ang": 1.921, "bond_order": 0.94, "charge": -0.78, "hydrogen_bonds_accepted": 0, "angle_from_the_leaving_atom": 90}, {"atoms": "Nb6–F10", "group": "FH", "length_ang": 2.909, "bond_order": 0.06, "charge": -0.55, "hydrogen_bonds_accepted": 1, "angle_from_the_leaving_atom": 92}, {"atoms": "Nb6–O13", "group": "OH₂", "length_ang": 2.19, "bond_order": 0.35, "charge": -0.71, "hydrogen_bonds_accepted": 0, "angle_from_the_leaving_atom": 165}]}], "net_reaction": {"about": "That bond's reaction with the neutral reagent, between separate molecules in the continuum with no explicit water, each at 1 mol/L but for water, which is pure. The form of [NH2][Nb](=[O])([OH])[OH] that is used has NH₃(Nb) and O(Nb) in place of the named form's NH₂(Nb) and OH(Nb), since none was found that is clearly lower by ωB97M-V. Against eight measured equilibria, ωB97M-V's net reactions are 28 kJ/mol (109%) too favourable for the four in which HF replaces a borate's OH, and 6 (47%) off on average for the rest. Against the NBS tables (Wagman et al., J. Phys. Chem. Ref. Data 11, Suppl. 2, 1982), ωB97M-V in SMD hydrates a lone HF 14 kJ/mol (43%) too weakly, and a water 4 kJ/mol (16%) too strongly, which by itself makes the side with HF too high.", "smiles": "F + [O]=[Nb]([OH])([OH])[NH][Nb](=[O])([OH])[OH] >> [NH2][Nb](=[O])([OH])[OH] + [O]=[Nb]([OH])([OH])[F]", "free_energy_at_25_C_kJ_per_mol": {"ωB97M-V": -97.3, "PBE0-D3(BJ)": -93.4, "r²SCAN-D4": -103.1, "LC-ωPBE-D3(BJ)": -103.8, "CCSD(T)": -103.2, "ωB97M-V in C-PCM": -81.8}, "energy_without_thermal_terms_by_ωB97M-V_kJ_per_mol": -96.0}, "starts_in_the_search": 9690, "series": ["MO(OH)₂–NHMO(OH)₂, in which what changes is the element M", "NbO(OH)₂–NHNbO(OH)₂ with each etchant"], "structures_ang": {"the separate cluster": ["O 1.255 1.457 -1.244", "Nb 1.661 0.657 0.233", "O 3.178 -0.503 0.009", "O 2.022 1.914 1.643", "N 0.037 -0.434 0.694", "Nb -1.752 -0.740 -0.168", "O -1.504 -1.482 -1.926", "O -2.615 -1.841 0.848", "O -2.686 0.937 -0.311", "H 3.634 -0.669 -0.832", "H 1.944 2.879 1.566", "H 0.176 -0.955 1.574", "H -1.819 -2.357 -2.205", "H -3.532 1.138 0.121"], "the reactants' complex": ["O -2.192 2.513 -0.749", "Nb -1.670 0.933 -1.207", "O -2.734 -0.196 -0.002", "O -2.518 0.876 -2.957", "N -0.056 0.798 0.335", "Nb 1.060 -0.987 0.977", "O 2.726 -0.020 0.467", "O 0.988 -1.975 -0.449", "O -1.001 -1.458 1.586", "F 2.735 0.857 -1.789", "O 0.166 1.399 -2.359", "O 1.109 0.452 2.917", "O 1.610 -2.222 2.338", "O -1.051 -1.258 -2.026", "H -3.385 0.246 0.567", "H -2.303 0.160 -3.576", "H 0.640 1.525 0.142", "H -1.740 -1.053 1.043", "H -1.234 -1.353 2.523", "H 3.091 0.630 1.091", "H 0.086 1.346 -3.325", "H 1.103 1.174 -2.134", "H -0.566 1.150 1.154", "H 1.127 1.420 2.843", "H 1.732 0.233 3.630", "H 1.550 -2.114 3.300", "H 2.779 0.488 -0.838", "H -1.762 -1.914 -1.971", "H -0.288 -1.647 -1.534"], "saddle 1": ["O 0.081 1.779 -2.036", "Nb -0.972 1.148 -0.809", "O -0.899 2.988 0.514", "O -2.675 1.926 -1.259", "N 0.568 0.641 0.668", "Nb 1.081 -1.394 1.424", "O 1.270 -3.307 1.217", "O 2.372 -1.003 2.484", "O -0.548 -1.240 2.483", "F -1.136 -2.646 -0.100", "O -1.149 -0.691 -1.522", "O -2.210 0.282 0.993", "O 1.918 -1.376 -0.577", "O 2.611 0.652 -2.019", "H -0.051 3.377 0.785", "H -3.408 2.038 -0.632", "H 1.437 1.069 0.328", "H 0.700 -3.761 0.572", "H -0.512 -0.928 3.403", "H 2.916 0.401 -2.905", "H -0.669 -0.906 -2.338", "H -1.186 -1.844 -0.711", "H 0.365 1.126 1.550", "H -1.753 -0.342 1.612", "H -3.079 -0.101 0.797", "H 2.211 -0.589 -1.154", "H 2.421 -2.159 -0.850", "H -1.465 3.729 0.237", "H 1.761 1.131 -2.157"], "intermediate 1": ["O -2.392 -2.251 1.492", "Nb -1.005 -1.128 0.779", "O -2.146 -0.945 -1.078", "O 0.082 -2.269 0.033", "N -0.148 0.773 -0.018", "Nb 1.874 1.112 -0.815", "O 2.286 -1.086 -0.727", "O 1.743 3.000 -0.552", "O 1.376 0.955 -2.470", "F 3.818 1.060 -0.794", "O 0.034 -0.671 2.373", "O -2.616 0.529 1.410", "O 2.182 0.778 1.491", "O -0.794 -0.593 -3.257", "H -1.630 -0.818 -1.948", "H 2.986 -1.345 -0.105", "H -0.762 1.136 -0.754", "H -3.254 -2.010 1.864", "H -0.460 -1.429 -3.618", "H -0.228 1.447 0.751", "H 1.998 3.431 0.281", "H -0.380 -0.103 3.045", "H 0.008 -0.064 -3.040", "H 1.500 -1.664 -0.509", "H -3.278 0.338 2.093", "H 1.509 0.202 1.937", "H -2.896 -0.329 -1.089", "H -2.459 1.486 1.447", "H 3.052 0.457 1.780"], "saddle 2": ["O -2.563 1.073 0.054", "Nb -0.882 0.745 -0.147", "O -0.455 2.386 -1.604", "O 1.451 0.475 -0.361", "N -0.604 -0.486 1.374", "Nb 0.620 -3.368 0.525", "O 1.205 -4.946 0.177", "O 1.854 -2.139 -0.407", "O 1.231 -2.925 2.296", "F -1.223 -3.664 1.109", "O -0.872 -0.438 -1.730", "O -0.135 2.391 1.157", "O -0.519 -2.987 -1.353", "O -0.451 4.683 -0.203", "H 0.345 2.276 -2.144", "H 1.697 -0.495 -0.380", "H 0.306 -0.643 1.811", "H 2.020 0.894 0.302", "H 1.763 -3.521 2.847", "H -1.346 -0.749 2.025", "H 2.248 -2.405 -1.254", "H -1.548 -0.297 -2.412", "H -1.266 5.206 -0.128", "H -0.247 3.326 0.842", "H -0.394 2.361 2.091", "H -1.397 -3.401 -1.397", "H -0.451 3.322 -1.271", "H 0.272 5.328 -0.274", "H -0.658 -2.003 -1.546"], "the products' complex": ["O 0.473 -1.887 0.578", "Nb -0.374 -0.753 1.588", "O 0.873 0.754 1.583", "O -0.127 -1.475 3.344", "N -2.358 -1.877 1.595", "Nb 1.677 0.469 -2.833", "O -0.163 -0.110 -2.289", "O 1.268 2.188 -3.618", "O 1.842 -0.539 -4.229", "F 3.564 0.836 -2.453", "O -1.396 0.141 -0.096", "O 2.225 -1.067 -1.288", "O 1.402 1.794 -0.869", "O -1.865 0.795 2.623", "H 0.711 1.531 2.143", "H -0.547 -1.127 4.147", "H -2.788 -1.905 0.666", "H 1.565 -1.395 -0.620", "H 1.223 2.301 -4.580", "H -0.567 -0.832 -2.795", "H -1.798 1.021 -0.024", "H -0.901 0.077 -1.003", "H -2.236 -2.848 1.900", "H -1.687 1.741 2.492", "H 3.072 -0.961 -0.828", "H 0.757 2.514 -0.951", "H 1.233 1.383 0.018", "H -3.046 -1.455 2.226", "H -2.032 0.686 3.574"], "intermediate 2": ["O 0.342 2.072 -1.676", "Nb -1.050 0.969 -0.925", "O -1.304 2.795 0.579", "O -2.663 1.686 -1.650", "N 0.246 0.400 0.753", "Nb 0.830 -1.672 1.409", "O 1.575 -3.456 1.267", "O 1.370 -1.269 2.993", "O 2.655 0.539 -1.815", "F 0.200 -2.346 -0.791", "O -0.788 -0.514 -1.871", "O -2.396 0.027 0.545", "O 2.570 -1.018 0.251", "O -1.099 -1.951 1.691", "H 0.515 2.986 -1.397", "H -3.309 2.262 -1.209", "H 1.100 0.953 0.627", "H 1.570 -3.937 0.423", "H 2.618 0.037 -2.644", "H -1.414 -1.987 2.609", "H -1.751 2.602 1.421", "H -0.257 -1.551 -1.364", "H -0.163 0.765 1.621", "H -2.029 -0.793 0.994", "H -3.293 -0.176 0.233", "H 2.577 -0.420 -0.574", "H 3.258 -1.692 0.122", "H -1.770 3.563 0.210", "H 1.861 1.123 -1.831"], "saddle 3": ["O -1.705 1.947 -2.786", "Nb -0.932 1.677 -1.046", "O 0.745 3.067 -2.014", "O -1.361 3.268 -0.074", "N 0.787 1.257 0.293", "Nb 1.071 -0.582 1.452", "O 1.161 -1.492 -0.301", "O 2.642 -0.256 2.067", "O -0.150 0.070 2.784", "F -1.640 -1.479 0.897", "O -2.058 0.532 -0.316", "O -0.739 -4.103 0.908", "O 0.953 -2.625 2.232", "O 0.269 0.153 -2.113", "H 1.372 3.533 -1.437", "H -0.946 4.135 -0.212", "H 1.647 1.380 -0.252", "H -0.162 -0.255 -2.881", "H -1.115 -0.011 2.714", "H 2.012 -1.883 -0.560", "H -1.244 2.327 -3.551", "H -1.888 -0.642 0.361", "H 0.792 2.029 0.969", "H -1.259 -4.743 1.418", "H -1.350 -3.366 0.717", "H 0.320 -3.276 1.784", "H 0.873 -2.743 3.192", "H 1.282 2.669 -2.719", "H 0.623 -0.584 -1.527"]}, "run_times": ["search by a learned potential (OrbMol-v2) plus a model of solvation (29 atoms): 1,186 s on 32 vCPUs (AMD EPYC).", "convergence of saddles, with the descents to their ends, by B3LYP-D4 in C-PCM water, in PySCF, 7 runs (29 atoms): 375 to 2,860 s each on 16 vCPUs (AMD EPYC, Intel Xeon).", "relaxation of the lowest candidates by B3LYP-D4 in C-PCM water, in PySCF, 12 runs (29 atoms): 122 to 999 s each on 16 vCPUs (AMD EPYC, Intel Xeon).", "search by a learned potential (OrbMol-v2) plus a model of solvation, 7 runs (9 to 29 atoms): 18 to 2,079 s each on 16 vCPUs (AMD EPYC, Intel Xeon).", "vibrations by B3LYP-D4 in C-PCM water, in PySCF, 10 runs (29 atoms): 733 to 1,449 s each on 32 vCPUs (AMD EPYC, Intel Xeon).", "def2-TZVPD single points in PySCF, in four functionals in SMD water, and in ωB97M-V also in C-PCM and a vacuum, 15 runs (29 atoms): 935 to 1,558 s each on 8 vCPUs (AMD EPYC, Intel Xeon).", "relaxation of the lowest candidates by B3LYP-D4 in C-PCM water, in PySCF (14 atoms): 375 s on 8 vCPUs (Intel Xeon).", "vibrations by B3LYP-D4 in C-PCM water, in PySCF (14 atoms): 229 s on 16 vCPUs (AMD EPYC).", "relaxation of the lowest candidates by B3LYP-D4 in C-PCM water, in PySCF, 9 runs (2 to 15 atoms): 12 to 165 s each on 4 vCPUs (AMD EPYC, Intel Xeon).", "vibrations by B3LYP-D4 in C-PCM water, in PySCF, 5 runs (2 to 15 atoms): 7 to 311 s each on 4 vCPUs (AMD EPYC, Intel Xeon).", "search by a learned potential (OrbMol-v2) plus a model of solvation, 3 runs (2 to 9 atoms): 11 to 139 s each on 4 vCPUs (AMD EPYC).", "def2-TZVPD single points in PySCF, in four functionals in SMD water, and in ωB97M-V also in C-PCM and a vacuum, 6 runs (2 to 15 atoms): 11 to 562 s each on 4 vCPUs (AMD EPYC)."]}